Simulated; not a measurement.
{"formula": "Gd3NbO4S3", "space_group": "Pna2_1", "property": "magnetic ground state among collinear orders", "method": {"name": "r²SCAN", "program": "dft", "known_error": "On compounds whose moments are Gd's in our tests, it told rightly whether a magnet has a net moment or is an antiferromagnet in 74 of 88, and gave a net moment to 14 of the 68 antiferromagnets. Its competing phases and elements may have used any of our builds. Put on one zero, their energies agreed within 0.13 meV per atom in nine of ten, but about one magnetic run in fifty ended in another state."}, "notes": ["The moments are spins alone, and a site's is that within a sphere whose radius is about 0.4 of its atom's shortest bond.", "A label such as Gd1 counts that element's sites, in the structure's order.", "The gap in r²SCAN is typically 20 to 30% too narrow, by our tests."], "caution": "Some of these results are doubtful; see the notes after them.", "values": {"magnetic_order": "antiferromagnetic", "kind_of_order_is_decided_in_this_method": false, "net_moment_μB_per_formula_unit": 0.0, "site_moments_μB": {"Gd1": [6.88, -6.88], "Gd2": [6.85, -6.85], "Gd3": [6.87, -6.87]}, "list_of_orders": [{"order": "the ground state's order (spins opposed in all of the Gd1–Gd2 pairs at 3.67 Å, none of the Gd1–Gd3 pairs at 3.72 Å, all of the Gd1–Gd2 pairs at 3.86 Å, all of the Gd1–Gd3 pairs at 5.57 Å, all at 5.64 Å and all at 5.68 Å)", "energy_meV_per_magnetic_atom": -3.2}, {"order": "spins opposed in half of the Gd1–Gd2 pairs at 3.67 Å, all of the Gd1–Gd3 pairs at 3.72 Å, half of the Gd1–Gd2 pairs at 3.86 Å, all of the Gd1–Gd3 pairs at 5.57 Å, all at 5.64 Å and all at 5.68 Å", "energy_meV_per_magnetic_atom": -3.0}, {"order": "spins opposed in all of the Gd1–Gd2 pairs at 3.67 Å, all of the Gd1–Gd3 pairs at 3.72 Å, all of the Gd1–Gd2 pairs at 3.86 Å, all of the Gd1–Gd3 pairs at 5.57 Å, all at 5.64 Å and all at 5.68 Å", "energy_meV_per_magnetic_atom": -3.0}, {"order": "spins opposed in all of the Gd1–Gd2 pairs at 3.67 Å, none of the Gd1–Gd3 pairs at 3.72 Å, none of the Gd1–Gd2 pairs at 3.86 Å, all of the Gd1–Gd3 pairs at 5.57 Å, all at 5.64 Å and all at 5.68 Å", "energy_meV_per_magnetic_atom": -2.8}, {"order": "parallel spins", "energy_meV_per_magnetic_atom": 0}]}, "structure": {"cell": {"a": 6.651, "b": 14.26, "c": 7.595}, "sites": [["Gd", "4a", 0.2172, 0.1558, 0], ["Gd", "4a", 0.2237, 0.918, 0.2441], ["Gd", "4a", 0.2267, 0.1644, 0.4892], ["Nb", "4a", 0.1802, 0.9279, 0.756], ["O", "4a", 0.1161, 0.8684, 0.9723], ["O", "4a", 0.1225, 0.887, 0.523], ["O", "4a", 0.1344, 0.0721, 0.2536], ["O", "4a", 0.1426, 0.0621, 0.7382], ["S", "4a", 0.0017, 0.2729, 0.7515], ["S", "4a", 0.0253, 0.4938, 0.4692], ["S", "4a", 0.0481, 0.2972, 0.2364]], "relaxed_in": "r²SCAN", "starting_structure": "a measured one from the Crystallography Open Database"}, "ground_state": {"method": "r²SCAN", "program": "dft", "energy_above_hull_meV_per_atom": 0}, "notes_on_the_results": {"notes": ["By their coarse meshes of k-points, the list's energies can be several meV off.", "The magnetic order is undecided, since the lowest states are too close to rank with confidence. One of them has a net moment of 7.0 μB per formula unit, and the values are for another. Spins are opposed in all of the Gd1–Gd2 pairs at 3.67 Å and in none of the Gd1–Gd3 pairs at 3.72 Å. The pairs that S bridges at over 140° are Gd–S–Gd at 5.57 to 5.83 Å (144 to 167°), all opposed; and Gd–S–Gd at 5.78 Å (169°) and 5.88 Å (171°), all parallel.", "This is the lowest state found from 79 collinear starts. The list's distances and energies, per Gd, are from rougher runs with fewer k-points, on the structure relaxed from parallel spins. With the full k-points, and relaxed only where that promised a gain, this state lies 3.2 meV per Gd below parallel spins. Relaxing this order promised next to no gain, so its structure is the one to which the parallel start relaxed. The list leaves out further states, from −2.9 up."]}}